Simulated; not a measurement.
{"formula": "C10H20F2N2O2Si2", "space_group": "P2_1/c", "property": "Bader charges", "method": {"name": "r²SCAN+rVV10, with Bader's analysis of the density", "program": "our DFT code", "known_error": "In our tests on over 100 crystals, our DFT code's and VASP's mean charges of an element differed by 0.01 e in the median, and by about 0.3 e at most, in perchlorates, where our DFT code's match a calculation with all the electrons."}, "notes": ["Sites are numbered by element in the order of the structure's list, and are given only where an element's atoms differ by 0.05 e or more.", "A Bader charge is not an oxidation state: in a salt it's usually smaller, and in an alloy it also counts how the atoms share the space.", "Our own script averages the atoms' charges, and gives any maximum of the density on a bond between two like atoms of a non-metal or metalloid to those atoms.", "The remaining notes are on the crystal's structure and ground state.", "In a crystal of molecules, the gap in r²SCAN+rVV10 was typically 35 to 45% narrower than by G₀W₀ in our tests."], "caution": "The crystal's structure or ground state is in some doubt; see the notes after the results.", "values": {"mean_charges_e": {"N": -1.31, "H": 0.04, "Si": 3.04, "C": 0.01, "O": -1.29, "F": -0.89}, "charges_of_unlike_sites_e": {"H1": 0.04, "H2": 0.04, "H3": 0.04, "H4": 0.09, "H5": 0.01, "H6": 0.02, "H7": 0.09, "H8": 0.03, "H9": 0.02, "H10": 0.02, "C1": -0.3, "C2": 1.52, "C3": 0.38, "C4": -0.79, "C5": -0.76}, "mean_basin_volumes_Å3": {"N": 11.0, "H": 7.0, "Si": 3.9, "C": 10.2, "O": 16.3, "F": 16.2}}, "structure": {"cell": {"a": 6.97, "b": 9.552, "c": 10.264, "beta": 88.34}, "sites": [["N", "4e", 0.0174, 0.0594, 0.1231], ["H", "4e", 0.0615, 0.2469, 0.2218], ["H", "4e", 0.1294, 0.0879, 0.5469], ["H", "4e", 0.1386, 0.096, 0.3039], ["H", "4e", 0.2167, 0.1731, 0.0116], ["H", "4e", 0.325, 0.4952, -0.0332], ["H", "4e", 0.363, 0.666, 0.7619], ["H", "4e", 0.3064, 0.0168, 0.079], ["H", "4e", 0.3621, 0.1026, 0.6107], ["H", "4e", 0.4681, 0.697, 0.6065], ["H", "4e", 0.5322, 0.6988, 0.2414], ["Si", "4e", 0.2122, 0.631, 0.1577], ["C", "4e", 0.0241, 0.1377, 0.2442], ["C", "4e", 0.1528, 0.5095, 0.4073], ["C", "4e", 0.1813, 0.0636, 0.0338], ["C", "4e", 0.2638, 0.468, 0.0627], ["C", "4e", 0.4135, 0.7484, 0.695], ["O", "4e", 0.2923, 0.5208, 0.3285], ["F", "4e", 0.1203, 0.7264, 0.0365]], "relaxed_in": "r²SCAN+rVV10", "starting_structure": "a measured one from the Crystallography Open Database"}, "ground_state": {"method": "r²SCAN+rVV10", "program": "our DFT code", "energy_above_hull_meV_per_atom": 235, "magnetic_order": "none"}, "notes_on_the_results": {"notes": ["The remaining notes are on the crystal's structure and ground state.", "The crystal's relaxation moved far from the starting structure.", "Its volume ends 8% smaller and its cell's b ends 8% shorter than in the measured structure from which it began. The calculation leaves out thermal and zero-point expansion."]}, "run_times": {"this_property": ["Our DFT code, r²SCAN+rVV10 single point with Bader charges (76 atoms, 60 k-points): 53 s on 16 vCPUs (Intel Xeon)."]}}